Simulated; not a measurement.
{"formula": "Cs2SnBr6", "space_group": "Fm-3m", "property": "an insulator's quasiparticle gap, as photoemission measures it", "method": {"name": "G₀W₀, starting from the crystal as relaxed in r²SCAN+rVV10", "program": "dft", "settings": {"start": "r²SCAN"}, "as_run": ["G₀W₀ from r²SCAN, by the DFT code, on the structure that r²SCAN+rVV10 relaxed in the DFT code, with the screening's full dependence on frequency and without spin–orbit coupling or phonons."], "by_quantity": ["band gap, least direct gap: G₀W₀ from r²SCAN"], "in_general": "One step of many-body perturbation theory corrects a starting functional's band edges for screened exchange and correlation. Excitons, phonons and spin–orbit coupling, which usually lower absorption edges, are left out. Started from r²SCAN it averaged 0.1 eV above 24 simple solids' measured gaps, and started from HSE06 0.3, scattering by 0.2. From r²SCAN, shallow filled d levels left gaps too narrow, by 1.4 eV in CuCl and 0.5 in ZnO, probably partly because our basis is incomplete. The DFT code calculates the quasiparticle levels. Our own scripts extrapolate them in plane waves and k-points, interpolate the corrections onto the crystal's denser bands, and for heavy atoms may estimate spin–orbit coupling from its effect in r²SCAN."}, "notes": ["G₀W₀ from r²SCAN, by the DFT code, on the structure that r²SCAN+rVV10 relaxed in the DFT code, with the screening's full dependence on frequency and without spin–orbit coupling or phonons."], "caution": "Some of these results are doubtful; see the notes after them.", "structure": {"cell": {"a": 10.778}, "sites": [["Cs", "8c", 0.25, 0.25, 0.25], ["Sn", "4a", 0, 0, 0], ["Br", "24e", 0.2434, 0, 0]], "relaxed_in": "r²SCAN+rVV10", "starting_structure": "a calculated one from the Materials Project"}, "values": {"band_gap_by_G₀W₀_from_r²SCAN_in_eV": 3.58, "least_direct_gap_by_G₀W₀_from_r²SCAN_in_eV": 3.59, "excess_of_the_least_direct_gap_over_the_band_gap_by_G₀W₀_from_r²SCAN_in_eV": 0.02}, "notes_on_the_results": {"notes": ["Band gap by G₀W₀: 3.58 eV, indirect, from a point near k = (0.33, 0, 0) to Γ. At their nearest, the two edges' k-points lie 0.19 Å⁻¹ apart. The least direct gap is 3.59 eV, at Γ. Other k-points, in another valley or along a flat band, lie so near an edge in energy that whether the gap is direct is too close to tell. Taken at face value, the valence band is 0.04 eV lower at X than at a point near k = (0.33, 0, 0). Here k is in the reciprocal axes of the conventional cell.", "In r²SCAN without rVV10, G₀W₀'s two edge states lie 1.70 eV apart. With bare exact exchange in place of r²SCAN's exchange and correlation they would lie 8.5 eV apart, so screening takes back 4.9 eV. The quasiparticles' weights Z are 0.78 at the top and 0.82 at the bottom.", "Convergence: 16 k-points, with the screening and the empty bands cut off at 100 eV, give an unconverged 3.43 eV. Extrapolating the mesh, from 8 and 16 points, changes that by +0.04 eV. Extrapolating the basis, by runs with harder PAW files and cutoffs of up to 260 eV on a coarser mesh, and by a remainder that is fitted to higher cutoffs in small cells, changes it by +0.10 eV. An edge lies between the mesh's points, where the correction is interpolated. The numerical error is about ±0.07 eV, mostly from the basis.", "G₀W₀ more than doubles r²SCAN's gap, so it depends more than usual on that start. In our tests on 14 such crystals, a start from HSE06 gave 0.1 to 1.3 eV more, with a median of 0.45. Spin–orbit coupling narrows r²SCAN's gap by 0.09 eV, and with its effect on each edge G₀W₀ would give about 3.49 eV."], "on_the_method": {"caveats": ["An edge lies between the mesh's points, where the correction is interpolated. The numerical error is about ±0.07 eV, mostly from the basis.", "G₀W₀ more than doubles r²SCAN's gap, so it depends more than usual on that start. In our tests on 14 such crystals, a start from HSE06 gave 0.1 to 1.3 eV more, with a median of 0.45."], "uncertainty_of_the_calculation": {"band gap": "0.07 eV"}}}, "run_times": {"this_calculation": ["G₀W₀@r²SCAN quasiparticle energies with their ground state, 5 runs (9 atoms): from 10 s (1 k-point, 748 bands, 100 eV screening cutoff) to 53 s (1 k-point, 1,577 bands, 165 eV screening cutoff) on 4 vCPUs (AMD EPYC), summing to 2.5 min.", "G₀W₀@r²SCAN quasiparticle energies with their ground state (9 atoms, 1 k-point, 3,050 bands, 260 eV screening cutoff): 41 s on 16 vCPUs (Intel Xeon).", "r²SCAN+rVV10 single point with band energies (9 atoms, 3×3×3 k-mesh, bands at 1 k-point): 5 s on 4 vCPUs (AMD EPYC).", "r²SCAN single point, 2 runs (9 atoms): 5 s (5×5×5 k-mesh) and 6 s (3×3×3 k-mesh) on 4 vCPUs (AMD EPYC).", "r²SCAN single point with band energies, 2 runs (9 atoms, 3×3×3 k-mesh): 4 s (bands at 2 k-points) and 7 s (bands at 20 k-points) on 4 vCPUs (AMD EPYC).", "r²SCAN+SOC single point with band energies (9 atoms, 3×3×3 k-mesh, with a search for the band edges over many further k-points): 6 s on 16 vCPUs (AMD EPYC).", "Together these used 24 vCPU-minutes."]}}